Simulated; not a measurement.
{"formula": "Ni2PdPt2", "space_group": "C2/m", "property": "relaxed structure and formation energy", "method": {"name": "r²SCAN", "program": "dft", "known_error": "On magnetic metals in our tests, it missed measured formation enthalpies by 0.08 eV per atom and volumes by 2% on average. Its competing phases and elements may have used any of our builds. Put on one zero, their energies agreed within 0.13 meV per atom in nine of ten, but about one magnetic run in fifty ended in another state."}, "notes": ["A learned potential took the relaxation's first steps, and DFT finished it. No distortion of lower symmetry was looked for, except any that an order of spins or orbitals brings, so the crystal may be unstable against one.", "The values with spin–orbit coupling rest on a further run, with no atom moved and the spins started along c. All the others leave it out.", "The hull is built from a list of measured and predicted phases of these elements, in the same method. Most of those were relaxed by a learned potential and then loosely by DFT, which in a few left the potential's cell as it was.", "In our tests the cohesive energies of 22 transition metals missed by 0.4 eV per atom on average, and a compound carries its elements' errors in proportion.", "The states at the Fermi level are averaged over about 0.1 eV.", "The formation energy is relative to ferromagnetic fcc Ni, fcc Pd (ferromagnetic in r²SCAN, unlike the real metal; the moments lower that metal by about 10 meV per Pd atom) and fcc Pt.", "Our list of phases has no other structure of this formula, so none was compared.", "r²SCAN can give a metal moments that are too large, or that the real one lacks, and can choose the wrong order."], "structure": {"cell": {"a": 8.413, "b": 3.803, "c": 5.856, "beta": 133.52}, "sites": [["Ni", "4i", 0.4069, 0, 0.2117], ["Pd", "2a", 0, 0, 0], ["Pt", "4i", 0.2004, 0, 0.6156]], "relaxed_in": "r²SCAN", "before_relaxation": {"source": "a calculated one from the Alexandria database", "space_group": "C2/m", "cell": {"a": 8.464, "b": 3.835, "c": 5.941, "beta": 133.77}, "sites": [["Ni", "4i", 0.4047, 0, 0.2084], ["Pd", "2a", 0, 0, 0], ["Pt", "4i", 0.2005, 0, 0.612]]}}, "values": {"formation_energy_eV_per_atom": -0.059, "energy_above_hull_meV_per_atom": 49, "cohesive_energy_eV_per_atom": 5.01, "band_gap_eV": 0.0, "states_at_fermi_level_per_eV_per_atom": 0.89, "unenhanced_sommerfeld_coefficient_mJ_per_K2_per_mol_of_atoms": 2.11, "density_g_per_cm3": 15.01, "volume_Å3_per_atom": 13.58, "magnetic_order": "ferromagnetic", "kind_of_order_is_decided_in_this_method": true, "net_moment_μB_per_formula_unit": 2.92, "formation_energy_with_spin_orbit_eV_per_atom": -0.055, "band_gap_with_spin_orbit_eV": 0.0, "states_at_fermi_level_with_spin_orbit_per_eV_per_atom": 0.95, "dimensions_of_bonding": 3, "is_polar": false, "nearest_neighbours_Å": {"Ni–Ni": 2.56, "Ni–Pt": 2.59, "Ni–Pd": 2.66}, "neighbours": {"Ni": "3 Ni (1 at 2.56 and 2 at 2.78 Å), 6 Pt at 2.59 to 2.71 Å and 3 Pd (2 at 2.66 and 1 at 2.72 Å) [cuboctahedron]", "Pd": "6 Ni (4 at 2.66 and 2 at 2.72 Å) and 6 Pt (4 at 2.69 and 2 at 2.73 Å) [cuboctahedron]", "Pt": "6 Ni at 2.59 to 2.71 Å, 3 Pt (1 at 2.63 and 2 at 2.77 Å) and 3 Pd (2 at 2.69 and 1 at 2.73 Å) [cuboctahedron]"}, "shortest_distances_of_other_pairs_Å": {"Pd–Pd": 3.8}, "lowest_mixture_of_other_formulas": [{"formula": "NiPt", "space_group": "P4/mmm", "share_of_atoms": 0.6, "formation_energy_eV_per_atom": -0.132, "structure_is_from": "the Materials Project"}, {"formula": "NiPd2Pt", "space_group": "P4mm", "share_of_atoms": 0.4, "formation_energy_eV_per_atom": -0.073, "structure_is_by_analogy": true}], "energy_above_that_mixture_meV_per_atom": 49}, "run_times": {"relaxation_and_ground_state": ["The learned potential PET-OMat, first guess at the structure, which DFT may not use (5 atoms): 16 s on 4 vCPUs (AMD EPYC).", "r²SCAN single point, 9 runs (5 atoms): from 8 s (640 k-points, light settings) to 22 s (640 k-points, spin-polarised, light settings) on 4 vCPUs (AMD EPYC), summing to 2.6 min.", "r²SCAN single point, 23 runs (spin-polarised): from 12 s (10 atoms, 320 k-points, light settings) to 46 s (10 atoms, 384 k-points, light settings) on 16 vCPUs (AMD EPYC), summing to 7.9 min.", "r²SCAN relaxation, 2 runs (spin-polarised, 5 steps): 22 s (5 atoms, 600 k-points) and 28 s (10 atoms, 300 k-points) on 16 vCPUs (AMD EPYC).", "r²SCAN single point with band energies, 2 runs (5 atoms, 1,296 k-points, bands at 407 k-points, spin-polarised): 21 to 23 s each on 16 vCPUs (AMD EPYC).", "r²SCAN single point with density of states (5 atoms, 300 k-points, 2,400-point k-mesh for the density of states, spin-polarised): 17 s on 16 vCPUs (AMD EPYC).", "r²SCAN+SOC single point with density of states (5 atoms, 300 k-points, 2,400-point k-mesh for the density of states): 40 s on 16 vCPUs (AMD EPYC).", "Together these used 3.0 vCPU-hours."]}}